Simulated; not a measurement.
{"formula": "La2Mo2O7", "space_group": "I4_1/a", "property": "magnetic ground state among collinear orders", "method": {"name": "r²SCAN+U (U = 2.7 eV on Mo)", "program": "dft", "known_error": "On oxides and halides with a U in our tests, it told rightly whether a magnet has a net moment or is an antiferromagnet in 158 of 184, missed measured ordered moments by 0.3 μB on average, and gave an order to 10 of 11 that really have none. Its competing phases and elements may have used one too. Put on one zero, their energies agreed within 0.13 meV per atom in nine of ten, but about one magnetic run in fifty ended in another state."}, "notes": ["The moments are spins alone, and a site's is that within a sphere whose radius is about 0.4 of its atom's shortest bond. That holds only a third to three quarters of a 4d or 5d ion's spin.", "The gap in r²SCAN+U may be too narrow, but a U on Mo or W can also open a gap in a crystal that is really a metal.", "With a U, an order of the d orbitals can distort a crystal far more than it really does."], "caution": "Some of these results are doubtful; see the notes after them.", "structure": {"origin_choice": 2, "cell": {"a": 7.515, "c": 10.624}, "sites": [["La", "8c", 0, 0, 0], ["Mo", "8d", 0, 0, 0.5], ["O", "4a", 0, 0.25, 0.125], ["O", "8e", 0, 0.25, 0.4219], ["O", "16f", 0.204, 0.0441, 0.6319]], "relaxed_in": "r²SCAN+U (U = 2.7 eV on Mo)", "starting_structure": "a calculated one from the Alexandria database"}, "values": {"magnetic_order": "ferromagnetic", "kind_of_order_is_decided_in_this_method": true, "net_moment_μB_per_formula_unit": 4.0, "magnetisation_T": 0.31, "site_moments_μB": {"Mo": 1.18}, "list_of_orders": [{"order": "parallel spins", "energy_meV_per_magnetic_atom": 0}, {"order": "spins opposed in 1/4 of the Mo–Mo pairs at 3.76 Å and half at 6.51 Å", "energy_meV_per_magnetic_atom": 17.5}, {"order": "spins opposed in 1/3 of the Mo–Mo pairs at 3.76 Å and 2/3 at 6.51 Å", "energy_meV_per_magnetic_atom": 22}, {"order": "spins opposed in 2/3 of the Mo–Mo pairs at 3.76 Å and 2/3 at 6.51 Å", "energy_meV_per_magnetic_atom": 45}]}, "ground_state": {"method": "r²SCAN+U", "program": "dft", "energy_above_hull_meV_per_atom": 0}, "notes_on_the_results": {"notes": ["By their coarse meshes of k-points, the list's energies can be several meV off.", "The crystal's relaxation began in space group Fd-3m with 22 atoms in the primitive cell, and didn't keep that symmetry.", "This is the lowest state found from nine collinear starts. The list's distances and energies, per Mo, are from rougher runs with fewer k-points, on the structure relaxed from parallel spins. With the two compared states relaxed and with the full k-points, the best other state lies 16.7 meV per Mo higher. The gap depends on the magnetic order: on the k-points of the final runs in r²SCAN+U, an order with opposed spins at +16.7 meV per Mo has a gap about 0.3 eV wider than the given order's. The list leaves out further states, from +45 up.", "The electrons with a U may settle in several states, and this is the lowest that a search found in this cell. The orbitals with a U have less symmetry than the starting structure, and the atoms were free to follow. A run that starts from free atoms' orbitals, with high parallel spins, ends instead in a metal. Before DFT's relaxation, which may have begun from a structure that a learned potential had relaxed, that lies 8 meV per atom above the lowest state that a search of the orbitals finds."]}}